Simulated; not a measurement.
{"formula": "Sc6Ir5Zn", "space_group": "Immm", "property": "relaxed structure and formation energy", "method": {"name": "r²SCAN", "program": "our DFT code", "known_error": "On alloys and other crystals with few anions or none in our tests, it missed measured formation enthalpies by 0.05 eV per atom and volumes by 1.5% on average. Its competing phases and elements may have used any of our builds. Put on one zero, their energies agreed within 0.13 meV per atom in nine of ten, but about one magnetic run in fifty ended in another state."}, "notes": ["A learned potential took the relaxation's first steps, and DFT finished it. No distortion of lower symmetry was looked for, except any that an order of spins or orbitals brings, so the crystal may be unstable against one.", "The values with spin–orbit coupling rest on a further run, with no atom moved. All the others leave it out. In our tests on six compounds, our DFT code and VASP differed by 0.01 eV per atom on average in the coupling's effect on the formation energy.", "The hull is built from a list of measured and predicted phases of these elements, in the same method. Most of those were relaxed by a learned potential and then loosely by DFT, which in a few left the potential's cell as it was.", "In our tests the cohesive energies of 22 transition metals missed by 0.4 eV per atom on average, and a compound carries its elements' errors in proportion.", "The states at the Fermi level are averaged over about 0.1 eV.", "A label such as Sc1 counts that element's sites, in the structure's order.", "The formation energy is relative to hcp Sc (ferromagnetic in r²SCAN, unlike the real metal; the moments lower that metal by about 40 meV per Sc atom), fcc Ir and hcp Zn.", "Our list of phases has no other structure of this formula, so none was compared."], "values": {"formation_energy_eV_per_atom": -1.012, "energy_above_hull_meV_per_atom": 7, "cohesive_energy_eV_per_atom": 6.12, "band_gap_eV": 0.0, "states_at_fermi_level_per_eV_per_atom": 0.37, "unenhanced_sommerfeld_coefficient_mJ_per_K2_per_mol_of_atoms": 0.88, "density_g_per_cm3": 10.68, "volume_Å3_per_atom": 16.8, "magnetic_order": "none", "formation_energy_with_spin_orbit_eV_per_atom": -0.999, "band_gap_with_spin_orbit_eV": 0.0, "states_at_fermi_level_with_spin_orbit_per_eV_per_atom": 0.34, "dimensions_of_bonding": 3, "is_polar": false, "nearest_neighbours_Å": {"Sc–Ir": 2.78, "Sc–Zn": 2.81}, "neighbours": {"Sc1": "6 Ir (4 at 2.78 and 2 at 2.80 Å), 2 Zn at 2.81 Å and 6 Sc (1 at 3.15, 1 at 3.24 and 4 at 3.26 Å)", "Sc2": "7 Ir (4 at 2.79, 2 at 2.80 and 1 at 2.81 Å), 1 Zn at 2.82 Å and 6 Sc (1 at 3.18, 3 at 3.21 and 2 at 3.26 Å)", "Ir1": "8 Sc (4 at 2.78 and 4 at 2.81 Å), 2 Zn at 3.19 Å and 4 Ir at 3.24 Å", "Ir2": "8 Sc (2 at 2.78 and 6 at 2.79 Å) and 6 Ir (2 at 3.19, 2 at 3.24 and 2 at 3.26 Å)", "Ir3": "8 Sc (2 at 2.79 and 6 at 2.80 Å), 4 Ir (2 at 3.19 and 2 at 3.26 Å) and 2 Zn at 3.23 Å", "Zn": "8 Sc (4 at 2.81 and 4 at 2.82 Å) and 6 Ir (2 at 3.19 and 4 at 3.23 Å)"}, "lowest_mixture_of_other_formulas": [{"formula": "Sc4Ir3Zn", "space_group": "R-3m", "share_of_atoms": 0.667, "formation_energy_eV_per_atom": -0.968, "structure_is_by_analogy": true}, {"formula": "ScIr", "space_group": "Pm-3m", "share_of_atoms": 0.333, "formation_energy_eV_per_atom": -1.122, "structure_is_from": "the Materials Project"}], "energy_above_that_mixture_meV_per_atom": 7}, "structure": {"cell": {"a": 4.58, "b": 6.389, "c": 13.775}, "sites": [["Sc", "4g", 0, 0.2465, 0], ["Sc", "8l", 0, 0.2514, 0.3317], ["Ir", "2b", 0, 0.5, 0.5], ["Ir", "4i", 0, 0, 0.1663], ["Ir", "4j", 0.5, 0, 0.3346], ["Zn", "2c", 0.5, 0.5, 0]], "relaxed_in": "r²SCAN", "before_relaxation": {"source": "a calculated one from the Alexandria database", "space_group": "Immm", "cell": {"a": 4.628, "b": 6.359, "c": 13.938}, "sites": [["Sc", "4g", 0, 0.2464, 0], ["Sc", "8l", 0, 0.2514, 0.3315], ["Ir", "2b", 0, 0.5, 0.5], ["Ir", "4i", 0, 0, 0.1662], ["Ir", "4j", 0.5, 0, 0.3345], ["Zn", "2c", 0.5, 0.5, 0]]}}, "notes_on_the_results": {"notes": ["The relaxed crystal is itself among the listed phases, one from Alexandria.", "No lower state came from starting with parallel spins."]}, "run_times": {"relaxation_and_ground_state": ["The learned potential PET-MAD, first guess at the structure, which DFT may not use (12 atoms): 12 s on 4 vCPUs (AMD EPYC).", "Our DFT code, r²SCAN single point, 4 runs (12 atoms): from 11 s (160 k-points, light settings) to 18 s (160 k-points, spin-polarised, light settings) on 4 vCPUs (AMD EPYC), summing to 62 s.", "Our DFT code, r²SCAN single point (12 atoms, 480 k-points): 11 s on 16 vCPUs (AMD EPYC).", "Our DFT code, r²SCAN relaxation (12 atoms, 192 k-points, 5 steps): 11 s on 16 vCPUs (AMD EPYC).", "Our DFT code, r²SCAN single point with band energies (12 atoms, 240 k-points, bands at 220 k-points): 17 s on 16 vCPUs (AMD EPYC).", "Our DFT code, r²SCAN single point with density of states (12 atoms, 135 k-points, 1,080-point k-mesh for the density of states): 11 s on 16 vCPUs (AMD EPYC).", "Our DFT code, r²SCAN+SOC single point with density of states (12 atoms, 135 k-points, 1,080-point k-mesh for the density of states): 42 s on 16 vCPUs (AMD EPYC).", "Together these used 29 vCPU-minutes."]}}